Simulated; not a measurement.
{"formula": "Y3ScAg4", "space_group": "P4/mmm", "property": "relaxed structure and formation energy", "method": {"name": "r²SCAN", "program": "dft", "known_error": "On alloys and other crystals with few anions or none in our tests, it missed measured formation enthalpies by 0.05 eV per atom and volumes by 1.5% on average. Its competing phases and elements may have used any of our builds. Put on one zero, their energies agreed within 0.13 meV per atom in nine of ten, but about one magnetic run in fifty ended in another state."}, "notes": ["A learned potential took the relaxation's first steps, and DFT finished it. No distortion of lower symmetry was looked for, except any that an order of spins or orbitals brings, so the crystal may be unstable against one.", "The hull is built from a list of measured and predicted phases of these elements, in the same method. Most of those were relaxed by a learned potential and then loosely by DFT, which in a few left the potential's cell as it was.", "In our tests the cohesive energies of 22 transition metals missed by 0.4 eV per atom on average, and a compound carries its elements' errors in proportion.", "The states at the Fermi level are averaged over about 0.1 eV.", "A label such as Y1 counts that element's sites, in the structure's order.", "The formation energy is relative to hcp Y (ferromagnetic in r²SCAN, unlike the real metal; the moments lower that metal by about 40 meV per Y atom), hcp Sc (ferromagnetic in r²SCAN, unlike the real metal; the moments lower that metal by about 40 meV per Sc atom) and fcc Ag.", "Our list of phases has no other structure of this formula, so none was compared."], "structure": {"cell": {"a": 3.57, "c": 14.327}, "sites": [["Y", "1a", 0, 0, 0], ["Y", "2g", 0, 0, 0.2573], ["Sc", "1b", 0, 0, 0.5], ["Ag", "2h", 0.5, 0.5, 0.128], ["Ag", "2h", 0.5, 0.5, 0.3908]], "relaxed_in": "r²SCAN", "before_relaxation": {"source": "a calculated one from the Alexandria database", "space_group": "P4/mmm", "cell": {"a": 3.593, "c": 14.378}, "sites": [["Y", "1a", 0, 0, 0], ["Y", "2g", 0, 0, 0.2577], ["Sc", "1b", 0, 0, 0.5], ["Ag", "2h", 0.5, 0.5, 0.1281], ["Ag", "2h", 0.5, 0.5, 0.3903]]}}, "values": {"formation_energy_eV_per_atom": -0.301, "energy_above_hull_meV_per_atom": 8, "cohesive_energy_eV_per_atom": 3.78, "band_gap_eV": 0.0, "states_at_fermi_level_per_eV_per_atom": 0.59, "unenhanced_sommerfeld_coefficient_mJ_per_K2_per_mol_of_atoms": 1.4, "density_g_per_cm3": 6.76, "volume_Å3_per_atom": 22.83, "magnetic_order": "none", "dimensions_of_bonding": 3, "is_polar": false, "nearest_neighbours_Å": {"Sc–Ag": 2.97, "Y–Ag": 3.12}, "neighbours": {"Y1": "8 Ag at 3.12 Å and 6 Y (4 at 3.57 and 2 at 3.69 Å)", "Y2": "8 Ag (4 at 3.13 and 4 at 3.17 Å), 1 Sc at 3.48 Å and 5 Y (4 at 3.57 and 1 at 3.69 Å)", "Sc": "8 Ag at 2.97 Å, 2 Y at 3.48 Å and 4 Sc at 3.57 Å", "Ag1": "8 Y (4 at 3.12 and 4 at 3.13 Å) and 6 Ag (4 at 3.57, 1 at 3.67 and 1 at 3.77 Å)", "Ag2": "4 Sc at 2.97 Å, 5 Ag (1 at 3.13 and 4 at 3.57 Å) and 4 Y at 3.17 Å"}, "lowest_mixture_of_other_formulas": [{"formula": "YAg", "space_group": "Pm-3m", "share_of_atoms": 0.75, "formation_energy_eV_per_atom": -0.323, "structure_is_from": "the Materials Project"}, {"formula": "ScAg", "space_group": "Pm-3m", "share_of_atoms": 0.25, "formation_energy_eV_per_atom": -0.266, "structure_is_from": "the Materials Project"}], "energy_above_that_mixture_meV_per_atom": 8}, "notes_on_the_results": {"notes": ["The relaxed crystal is itself among the listed phases, one from Alexandria.", "No lower state came from starting with parallel spins."]}, "run_times": {"relaxation_and_ground_state": ["The learned potential PET-MAD, first guess at the structure, which DFT may not use (8 atoms): 15 s on 4 vCPUs (AMD EPYC).", "r²SCAN single point, 5 runs (8 atoms): from 8 s (196 k-points, light settings) to 17 s (484 k-points) on 4 vCPUs (AMD EPYC), summing to 65 s.", "r²SCAN relaxation (8 atoms, 256 k-points, 4 steps): 20 s on 4 vCPUs (AMD EPYC).", "r²SCAN single point with band energies (8 atoms, 256 k-points, bands at 141 k-points): 8 s on 16 vCPUs (AMD EPYC).", "Together these used 8.8 vCPU-minutes."]}}